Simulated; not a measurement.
{"series": "on several surfaces: Hf(OMe)₄ monomer binds at X–H and loses OMe as MeOH", "what_changes": "the surface", "about": "These values are gathered from the members' own records, and the series may have further members that aren't given here. A pair of members is compared in the methods that have both. The methods disagree on it if two put it in opposite orders, each by more than any stated margin, and it's otherwise too close to tell if one is within that margin. Signs are counted likewise. A percentage is null where the mean size is within the margin. Agreement between methods doesn't show that they're right.", "quantities": [{"quantity": "the barrier from the lowest earlier minimum on the surface to the saddle, in eV", "methods_and_checks": [{"for": ["Si(100)-(2×1), with one H on each dimer atom"], "about": "Plane-wave PAW DFT on slabs in the DFT code, with no zero-point terms. A learned potential proposed the structures, r²SCAN+rVV10 converged them, and any other method is a single point on those. This sort of step hasn't been checked against measurements. Where 17 of our saddles' energies from the gas were set against experiments, mostly for small molecules on silicon and metals, r²SCAN+rVV10 was off by 0.38 eV on average (70% of their mean size), and too low in 16. On the same structures the error was 0.30 eV (55%) in rev-vdW-DF2, 0.28 eV (51%) in RPBE. RPBE has no dispersion term, so can put a state that dispersion binds, as it does a large adsorbed molecule, far too high. The methods' agreement is therefore also counted without it."}, {"for": ["hydroxylated monoclinic HfO₂(-111), with 2.3 terminal OH and 2.3 bridging OH per nm²", "hydroxylated α-Al₂O₃(0001), with 15.3 bridging OH per nm²", "α-cristobalite SiO₂(101) with 4.9 single silanols per nm²", "β-Si₃N₄(0001) with 6.0 NH₂ and 6.0 NH per nm²"], "about": "Plane-wave PAW DFT on slabs in the DFT code, with no zero-point terms. A learned potential proposed the structures, r²SCAN+rVV10 converged them, and any other method is a single point on those. This sort of step missed our check against measurements. Against 4 measured apparent activation energies, of silanes with silica's OH and of water with Al–CH₃, with zero-point terms added, r²SCAN+rVV10 was off by 0.27 eV on average (31% of their mean size), and too low in 2. On the same structures the error was 0.26 eV (30%) in HSE06-D3(BJ), 0.28 eV (33%) in rev-vdW-DF2, 0.48 eV (56%) in RPBE. Of 5 differences over 0.3 eV between those cases, r²SCAN+rVV10 had the right sign in 3, and was off by 0.45 eV (55%) on average. One reference was measured in supercritical CO₂, and one is our slope through two measured rates. No barrier of a metal precursor, or on a nitride, was checked. As a rough test of energies, one molecule's ligand exchanges in r²SCAN+rVV10 released this share of a whole cycle's measured heat, which includes the film's condensation: 72% for Al₂O₃. RPBE has no dispersion term, so can put a state that dispersion binds, as it does a large adsorbed molecule, far too high. The methods' agreement is therefore also counted without it."}], "members": [{"member": "Si(100)-(2×1), with one H on each dimer atom", "r²SCAN+rVV10": 1.1, "HSE06-D3(BJ)": 1.11, "rev-vdW-DF2": 1.07, "RPBE": 1.08, "ωB97M-V": 1.36}, {"member": "hydroxylated monoclinic HfO₂(-111), with 2.3 terminal OH and 2.3 bridging OH per nm²", "r²SCAN+rVV10": 0.72, "HSE06-D3(BJ)": 0.7, "rev-vdW-DF2": 0.64, "RPBE": 0.4, "ωB97M-V": 0.82}, {"member": "hydroxylated α-Al₂O₃(0001), with 15.3 bridging OH per nm²", "r²SCAN+rVV10": 0.35, "HSE06-D3(BJ)": 0.32, "rev-vdW-DF2": 0.31, "RPBE": 0.31, "ωB97M-V": 0.36}, {"member": "α-cristobalite SiO₂(101) with 4.9 single silanols per nm²", "r²SCAN+rVV10": 0.0, "HSE06-D3(BJ)": 0.01, "rev-vdW-DF2": 0.0, "RPBE": 0.02, "ωB97M-V": 0.02}, {"member": "β-Si₃N₄(0001) with 6.0 NH₂ and 6.0 NH per nm²", "note": "Its own record lists a doubt. Its largest rise ends at a product far above its lowest.", "r²SCAN+rVV10": 0.78, "HSE06-D3(BJ)": 0.8, "rev-vdW-DF2": 0.76, "RPBE": 1.05, "ωB97M-V": 0.87}], "agreement": {"margin": 0.03, "all methods but RPBE": {"on_each_member's_sign": {"agree": 4, "disagree": 0, "too_close_to_tell": 1}, "on_each_pair's_order": {"agree": 10, "disagree": 0}}, "all methods": {"on_each_member's_sign": {"agree": 4, "disagree": 0, "too_close_to_tell": 1}, "on_each_pair's_order": {"agree": 9, "disagree": 0, "too_close_to_tell": 1}}, "HSE06-D3(BJ) against r²SCAN+rVV10": {"on_each_member's_sign": {"agree": 4, "disagree": 0, "too_close_to_tell": 1}, "on_each_pair's_order": {"agree": 10, "disagree": 0}, "mean_difference": -0.002, "mean_absolute_difference_as_percent_of_the_mean_size": 3.1, "mean_absolute_difference_in_changes_between_members_as_percent_of_their_mean_size": 4.9}, "rev-vdW-DF2 against r²SCAN+rVV10": {"on_each_member's_sign": {"agree": 4, "disagree": 0, "too_close_to_tell": 1}, "on_each_pair's_order": {"agree": 10, "disagree": 0}, "mean_difference": -0.034, "mean_absolute_difference_as_percent_of_the_mean_size": 5.8, "mean_absolute_difference_in_changes_between_members_as_percent_of_their_mean_size": 6.8}, "ωB97M-V against r²SCAN+rVV10": {"on_each_member's_sign": {"agree": 4, "disagree": 0, "too_close_to_tell": 1}, "on_each_pair's_order": {"agree": 10, "disagree": 0}, "mean_difference": 0.096, "mean_absolute_difference_as_percent_of_the_mean_size": 16.3, "mean_absolute_difference_in_changes_between_members_as_percent_of_their_mean_size": 22.1}, "RPBE against r²SCAN+rVV10": {"on_each_member's_sign": {"agree": 4, "disagree": 0, "too_close_to_tell": 1}, "on_each_pair's_order": {"agree": 9, "disagree": 0, "too_close_to_tell": 1}, "mean_difference": -0.018, "mean_absolute_difference_as_percent_of_the_mean_size": 22.7, "mean_absolute_difference_in_changes_between_members_as_percent_of_their_mean_size": 47.1}}}, {"quantity": "the largest rise on the whole way from the reactants to the products, any desorption included, in eV", "methods_and_checks": [{"for": ["Si(100)-(2×1), with one H on each dimer atom"], "about": "Plane-wave PAW DFT on slabs in the DFT code, with no zero-point terms. A learned potential proposed the structures, r²SCAN+rVV10 converged them, and any other method is a single point on those. This sort of step hasn't been checked against measurements. Where 17 of our saddles' energies from the gas were set against experiments, mostly for small molecules on silicon and metals, r²SCAN+rVV10 was off by 0.38 eV on average (70% of their mean size), and too low in 16. On the same structures the error was 0.30 eV (55%) in rev-vdW-DF2, 0.28 eV (51%) in RPBE. RPBE has no dispersion term, so can put a state that dispersion binds, as it does a large adsorbed molecule, far too high. The methods' agreement is therefore also counted without it."}, {"for": ["hydroxylated monoclinic HfO₂(-111), with 2.3 terminal OH and 2.3 bridging OH per nm²", "hydroxylated α-Al₂O₃(0001), with 15.3 bridging OH per nm²", "α-cristobalite SiO₂(101) with 4.9 single silanols per nm²", "β-Si₃N₄(0001) with 6.0 NH₂ and 6.0 NH per nm²"], "about": "Plane-wave PAW DFT on slabs in the DFT code, with no zero-point terms. A learned potential proposed the structures, r²SCAN+rVV10 converged them, and any other method is a single point on those. This sort of step missed our check against measurements. Against 4 measured apparent activation energies, of silanes with silica's OH and of water with Al–CH₃, with zero-point terms added, r²SCAN+rVV10 was off by 0.27 eV on average (31% of their mean size), and too low in 2. On the same structures the error was 0.26 eV (30%) in HSE06-D3(BJ), 0.28 eV (33%) in rev-vdW-DF2, 0.48 eV (56%) in RPBE. Of 5 differences over 0.3 eV between those cases, r²SCAN+rVV10 had the right sign in 3, and was off by 0.45 eV (55%) on average. One reference was measured in supercritical CO₂, and one is our slope through two measured rates. No barrier of a metal precursor, or on a nitride, was checked. As a rough test of energies, one molecule's ligand exchanges in r²SCAN+rVV10 released this share of a whole cycle's measured heat, which includes the film's condensation: 72% for Al₂O₃. RPBE has no dispersion term, so can put a state that dispersion binds, as it does a large adsorbed molecule, far too high. The methods' agreement is therefore also counted without it."}], "members": [{"member": "Si(100)-(2×1), with one H on each dimer atom", "r²SCAN+rVV10": 1.27, "HSE06-D3(BJ)": 1.11, "rev-vdW-DF2": 1.15, "RPBE": 1.64, "ωB97M-V": 1.36}, {"member": "hydroxylated monoclinic HfO₂(-111), with 2.3 terminal OH and 2.3 bridging OH per nm²", "r²SCAN+rVV10": 1.16, "HSE06-D3(BJ)": 1.05, "rev-vdW-DF2": 0.97, "RPBE": 0.4, "ωB97M-V": 1.17}, {"member": "hydroxylated α-Al₂O₃(0001), with 15.3 bridging OH per nm²", "r²SCAN+rVV10": 0.8, "HSE06-D3(BJ)": 0.64, "rev-vdW-DF2": 0.67, "RPBE": 0.6, "ωB97M-V": 0.76}, {"member": "α-cristobalite SiO₂(101) with 4.9 single silanols per nm²", "r²SCAN+rVV10": 0.88, "HSE06-D3(BJ)": 0.78, "rev-vdW-DF2": 0.8, "RPBE": 0.23, "ωB97M-V": 0.87}, {"member": "β-Si₃N₄(0001) with 6.0 NH₂ and 6.0 NH per nm²", "note": "Its own record lists a doubt. Its largest rise ends at a product far above its lowest.", "r²SCAN+rVV10": 1.37, "HSE06-D3(BJ)": 1.2, "rev-vdW-DF2": 1.2, "RPBE": 1.17, "ωB97M-V": 1.35}], "agreement": {"margin": 0.03, "all methods but RPBE": {"on_each_member's_sign": {"agree": 5, "disagree": 0}, "on_each_pair's_order": {"agree": 9, "disagree": 0, "too_close_to_tell": 1}}, "all methods": {"on_each_member's_sign": {"agree": 5, "disagree": 0}, "on_each_pair's_order": {"agree": 7, "disagree": 3}}, "HSE06-D3(BJ) against r²SCAN+rVV10": {"on_each_member's_sign": {"agree": 5, "disagree": 0}, "on_each_pair's_order": {"agree": 10, "disagree": 0}, "mean_difference": -0.14, "mean_absolute_difference_as_percent_of_the_mean_size": 12.8, "mean_absolute_difference_in_changes_between_members_as_percent_of_their_mean_size": 12.4}, "rev-vdW-DF2 against r²SCAN+rVV10": {"on_each_member's_sign": {"agree": 5, "disagree": 0}, "on_each_pair's_order": {"agree": 10, "disagree": 0}, "mean_difference": -0.138, "mean_absolute_difference_as_percent_of_the_mean_size": 12.6, "mean_absolute_difference_in_changes_between_members_as_percent_of_their_mean_size": 17.6}, "ωB97M-V against r²SCAN+rVV10": {"on_each_member's_sign": {"agree": 5, "disagree": 0}, "on_each_pair's_order": {"agree": 9, "disagree": 0, "too_close_to_tell": 1}, "mean_difference": 0.006, "mean_absolute_difference_as_percent_of_the_mean_size": 3.1, "mean_absolute_difference_in_changes_between_members_as_percent_of_their_mean_size": 19.0}, "RPBE against r²SCAN+rVV10": {"on_each_member's_sign": {"agree": 5, "disagree": 0}, "on_each_pair's_order": {"agree": 7, "disagree": 3}, "mean_difference": -0.288, "mean_absolute_difference_as_percent_of_the_mean_size": 39.8, "mean_absolute_difference_in_changes_between_members_as_percent_of_their_mean_size": 177.1}}}, {"quantity": "the saddle's energy from the gas, in eV", "methods_and_checks": [{"for": ["Si(100)-(2×1), with one H on each dimer atom"], "about": "Plane-wave PAW DFT on slabs in the DFT code, with no zero-point terms. A learned potential proposed the structures, r²SCAN+rVV10 converged them, and any other method is a single point on those. This sort of step hasn't been checked against measurements. Where 17 of our saddles' energies from the gas were set against experiments, mostly for small molecules on silicon and metals, r²SCAN+rVV10 was off by 0.38 eV on average (70% of their mean size), and too low in 16. On the same structures the error was 0.30 eV (55%) in rev-vdW-DF2, 0.28 eV (51%) in RPBE. RPBE has no dispersion term, so can put a state that dispersion binds, as it does a large adsorbed molecule, far too high. The methods' agreement is therefore also counted without it."}, {"for": ["hydroxylated monoclinic HfO₂(-111), with 2.3 terminal OH and 2.3 bridging OH per nm²", "hydroxylated α-Al₂O₃(0001), with 15.3 bridging OH per nm²", "α-cristobalite SiO₂(101) with 4.9 single silanols per nm²", "β-Si₃N₄(0001) with 6.0 NH₂ and 6.0 NH per nm²"], "about": "Plane-wave PAW DFT on slabs in the DFT code, with no zero-point terms. A learned potential proposed the structures, r²SCAN+rVV10 converged them, and any other method is a single point on those. This sort of step missed our check against measurements. Against 4 measured apparent activation energies, of silanes with silica's OH and of water with Al–CH₃, with zero-point terms added, r²SCAN+rVV10 was off by 0.27 eV on average (31% of their mean size), and too low in 2. On the same structures the error was 0.26 eV (30%) in HSE06-D3(BJ), 0.28 eV (33%) in rev-vdW-DF2, 0.48 eV (56%) in RPBE. Of 5 differences over 0.3 eV between those cases, r²SCAN+rVV10 had the right sign in 3, and was off by 0.45 eV (55%) on average. One reference was measured in supercritical CO₂, and one is our slope through two measured rates. No barrier of a metal precursor, or on a nitride, was checked. As a rough test of energies, one molecule's ligand exchanges in r²SCAN+rVV10 released this share of a whole cycle's measured heat, which includes the film's condensation: 72% for Al₂O₃. RPBE has no dispersion term, so can put a state that dispersion binds, as it does a large adsorbed molecule, far too high. The methods' agreement is therefore also counted without it."}], "members": [{"member": "Si(100)-(2×1), with one H on each dimer atom", "r²SCAN+rVV10": 0.61, "HSE06-D3(BJ)": 0.52, "rev-vdW-DF2": 0.63, "RPBE": 1.64, "ωB97M-V": 0.78}, {"member": "hydroxylated monoclinic HfO₂(-111), with 2.3 terminal OH and 2.3 bridging OH per nm²", "r²SCAN+rVV10": -3.49, "HSE06-D3(BJ)": -3.46, "rev-vdW-DF2": -2.88, "RPBE": -0.72, "ωB97M-V": -3.47}, {"member": "hydroxylated α-Al₂O₃(0001), with 15.3 bridging OH per nm²", "r²SCAN+rVV10": -1.7, "HSE06-D3(BJ)": -1.7, "rev-vdW-DF2": -1.4, "RPBE": 0.6, "ωB97M-V": -1.62}, {"member": "α-cristobalite SiO₂(101) with 4.9 single silanols per nm²", "r²SCAN+rVV10": -1.5, "HSE06-D3(BJ)": -1.38, "rev-vdW-DF2": -1.24, "RPBE": 0.14, "ωB97M-V": -1.35}, {"member": "β-Si₃N₄(0001) with 6.0 NH₂ and 6.0 NH per nm²", "note": "Its own record lists a doubt. Its largest rise ends at a product far above its lowest.", "r²SCAN+rVV10": -0.46, "HSE06-D3(BJ)": -0.45, "rev-vdW-DF2": -0.25, "RPBE": 1.17, "ωB97M-V": -0.37}], "agreement": {"margin": 0.03, "all methods but RPBE": {"on_each_member's_sign": {"agree": 5, "disagree": 0}, "on_each_pair's_order": {"agree": 10, "disagree": 0}}, "all methods": {"on_each_member's_sign": {"agree": 2, "disagree": 3}, "on_each_pair's_order": {"agree": 9, "disagree": 1}}, "HSE06-D3(BJ) against r²SCAN+rVV10": {"on_each_member's_sign": {"agree": 5, "disagree": 0}, "on_each_pair's_order": {"agree": 10, "disagree": 0}, "mean_difference": 0.014, "mean_absolute_difference_as_percent_of_the_mean_size": 3.2, "mean_absolute_difference_in_changes_between_members_as_percent_of_their_mean_size": 4.8}, "rev-vdW-DF2 against r²SCAN+rVV10": {"on_each_member's_sign": {"agree": 5, "disagree": 0}, "on_each_pair's_order": {"agree": 10, "disagree": 0}, "mean_difference": 0.28, "mean_absolute_difference_as_percent_of_the_mean_size": 18.0, "mean_absolute_difference_in_changes_between_members_as_percent_of_their_mean_size": 13.5}, "ωB97M-V against r²SCAN+rVV10": {"on_each_member's_sign": {"agree": 5, "disagree": 0}, "on_each_pair's_order": {"agree": 10, "disagree": 0}, "mean_difference": 0.102, "mean_absolute_difference_as_percent_of_the_mean_size": 6.6, "mean_absolute_difference_in_changes_between_members_as_percent_of_their_mean_size": 3.9}, "RPBE against r²SCAN+rVV10": {"on_each_member's_sign": {"agree": 2, "disagree": 3}, "on_each_pair's_order": {"agree": 9, "disagree": 1}, "mean_difference": 1.87, "mean_absolute_difference_as_percent_of_the_mean_size": 120.7, "mean_absolute_difference_in_changes_between_members_as_percent_of_their_mean_size": 44.0}}}, {"quantity": "the adsorption energy, in eV", "methods_and_checks": [{"for": ["Si(100)-(2×1), with one H on each dimer atom"], "about": "Plane-wave PAW DFT on slabs in the DFT code, with no zero-point terms. A learned potential proposed the structures, r²SCAN+rVV10 converged them, and any other method is a single point on those. This sort of step hasn't been checked against measurements. Where 17 of our saddles' energies from the gas were set against experiments, mostly for small molecules on silicon and metals, r²SCAN+rVV10 was off by 0.38 eV on average (70% of their mean size), and too low in 16. On the same structures the error was 0.30 eV (55%) in rev-vdW-DF2, 0.28 eV (51%) in RPBE. RPBE has no dispersion term, so can put a state that dispersion binds, as it does a large adsorbed molecule, far too high. The methods' agreement is therefore also counted without it."}, {"for": ["hydroxylated monoclinic HfO₂(-111), with 2.3 terminal OH and 2.3 bridging OH per nm²", "hydroxylated α-Al₂O₃(0001), with 15.3 bridging OH per nm²", "α-cristobalite SiO₂(101) with 4.9 single silanols per nm²", "β-Si₃N₄(0001) with 6.0 NH₂ and 6.0 NH per nm²"], "about": "Plane-wave PAW DFT on slabs in the DFT code, with no zero-point terms. A learned potential proposed the structures, r²SCAN+rVV10 converged them, and any other method is a single point on those. This sort of step missed our check against measurements. Against 4 measured apparent activation energies, of silanes with silica's OH and of water with Al–CH₃, with zero-point terms added, r²SCAN+rVV10 was off by 0.27 eV on average (31% of their mean size), and too low in 2. On the same structures the error was 0.26 eV (30%) in HSE06-D3(BJ), 0.28 eV (33%) in rev-vdW-DF2, 0.48 eV (56%) in RPBE. Of 5 differences over 0.3 eV between those cases, r²SCAN+rVV10 had the right sign in 3, and was off by 0.45 eV (55%) on average. One reference was measured in supercritical CO₂, and one is our slope through two measured rates. No barrier of a metal precursor, or on a nitride, was checked. As a rough test of energies, one molecule's ligand exchanges in r²SCAN+rVV10 released this share of a whole cycle's measured heat, which includes the film's condensation: 72% for Al₂O₃. RPBE has no dispersion term, so can put a state that dispersion binds, as it does a large adsorbed molecule, far too high. The methods' agreement is therefore also counted without it."}], "members": [{"member": "Si(100)-(2×1), with one H on each dimer atom", "r²SCAN+rVV10": -0.49, "HSE06-D3(BJ)": -0.59, "rev-vdW-DF2": -0.43, "RPBE": 0.56, "ωB97M-V": -0.57}, {"member": "hydroxylated monoclinic HfO₂(-111), with 2.3 terminal OH and 2.3 bridging OH per nm²", "note": "In its adsorbed state a bond of the surface's own has already changed.", "r²SCAN+rVV10": -4.21, "HSE06-D3(BJ)": -4.15, "rev-vdW-DF2": -3.52, "RPBE": -1.13, "ωB97M-V": -4.28}, {"member": "hydroxylated α-Al₂O₃(0001), with 15.3 bridging OH per nm²", "r²SCAN+rVV10": -2.06, "HSE06-D3(BJ)": -2.01, "rev-vdW-DF2": -1.71, "RPBE": 0.29, "ωB97M-V": -1.98}, {"member": "α-cristobalite SiO₂(101) with 4.9 single silanols per nm²", "r²SCAN+rVV10": -1.5, "HSE06-D3(BJ)": -1.39, "rev-vdW-DF2": -1.24, "RPBE": 0.13, "ωB97M-V": -1.37}, {"member": "β-Si₃N₄(0001) with 6.0 NH₂ and 6.0 NH per nm²", "note": "Its own record lists a doubt. Its largest rise ends at a product far above its lowest.", "r²SCAN+rVV10": -1.24, "HSE06-D3(BJ)": -1.25, "rev-vdW-DF2": -1.01, "RPBE": 0.12, "ωB97M-V": -1.24}], "agreement": {"margin": 0.03, "all methods but RPBE": {"on_each_member's_sign": {"agree": 5, "disagree": 0}, "on_each_pair's_order": {"agree": 10, "disagree": 0}}, "all methods": {"on_each_member's_sign": {"agree": 1, "disagree": 4}, "on_each_pair's_order": {"agree": 7, "disagree": 2, "too_close_to_tell": 1}}, "HSE06-D3(BJ) against r²SCAN+rVV10": {"on_each_member's_sign": {"agree": 5, "disagree": 0}, "on_each_pair's_order": {"agree": 10, "disagree": 0}, "mean_difference": 0.022, "mean_absolute_difference_as_percent_of_the_mean_size": 3.5, "mean_absolute_difference_in_changes_between_members_as_percent_of_their_mean_size": 5.9}, "rev-vdW-DF2 against r²SCAN+rVV10": {"on_each_member's_sign": {"agree": 5, "disagree": 0}, "on_each_pair's_order": {"agree": 10, "disagree": 0}, "mean_difference": 0.318, "mean_absolute_difference_as_percent_of_the_mean_size": 16.7, "mean_absolute_difference_in_changes_between_members_as_percent_of_their_mean_size": 16.7}, "ωB97M-V against r²SCAN+rVV10": {"on_each_member's_sign": {"agree": 5, "disagree": 0}, "on_each_pair's_order": {"agree": 10, "disagree": 0}, "mean_difference": 0.012, "mean_absolute_difference_as_percent_of_the_mean_size": 3.8, "mean_absolute_difference_in_changes_between_members_as_percent_of_their_mean_size": 6.9}, "RPBE against r²SCAN+rVV10": {"on_each_member's_sign": {"agree": 1, "disagree": 4}, "on_each_pair's_order": {"agree": 7, "disagree": 2, "too_close_to_tell": 1}, "mean_difference": 1.89, "mean_absolute_difference_as_percent_of_the_mean_size": 99.7, "mean_absolute_difference_in_changes_between_members_as_percent_of_their_mean_size": 61.1}}}, {"quantity": "the reaction energy, in eV", "methods_and_checks": [{"for": ["Si(100)-(2×1), with one H on each dimer atom"], "about": "Plane-wave PAW DFT on slabs in the DFT code, with no zero-point terms. A learned potential proposed the structures, r²SCAN+rVV10 converged them, and any other method is a single point on those. This sort of step hasn't been checked against measurements. Where 17 of our saddles' energies from the gas were set against experiments, mostly for small molecules on silicon and metals, r²SCAN+rVV10 was off by 0.38 eV on average (70% of their mean size), and too low in 16. On the same structures the error was 0.30 eV (55%) in rev-vdW-DF2, 0.28 eV (51%) in RPBE. RPBE has no dispersion term, so can put a state that dispersion binds, as it does a large adsorbed molecule, far too high. The methods' agreement is therefore also counted without it."}, {"for": ["hydroxylated monoclinic HfO₂(-111), with 2.3 terminal OH and 2.3 bridging OH per nm²", "hydroxylated α-Al₂O₃(0001), with 15.3 bridging OH per nm²", "α-cristobalite SiO₂(101) with 4.9 single silanols per nm²", "β-Si₃N₄(0001) with 6.0 NH₂ and 6.0 NH per nm²"], "about": "Plane-wave PAW DFT on slabs in the DFT code, with no zero-point terms. A learned potential proposed the structures, r²SCAN+rVV10 converged them, and any other method is a single point on those. This sort of step missed our check against measurements. Against 4 measured apparent activation energies, of silanes with silica's OH and of water with Al–CH₃, with zero-point terms added, r²SCAN+rVV10 was off by 0.27 eV on average (31% of their mean size), and too low in 2. On the same structures the error was 0.26 eV (30%) in HSE06-D3(BJ), 0.28 eV (33%) in rev-vdW-DF2, 0.48 eV (56%) in RPBE. Of 5 differences over 0.3 eV between those cases, r²SCAN+rVV10 had the right sign in 3, and was off by 0.45 eV (55%) on average. One reference was measured in supercritical CO₂, and one is our slope through two measured rates. No barrier of a metal precursor, or on a nitride, was checked. As a rough test of energies, one molecule's ligand exchanges in r²SCAN+rVV10 released this share of a whole cycle's measured heat, which includes the film's condensation: 72% for Al₂O₃. RPBE has no dispersion term, so can put a state that dispersion binds, as it does a large adsorbed molecule, far too high. The methods' agreement is therefore also counted without it."}], "members": [{"member": "Si(100)-(2×1), with one H on each dimer atom", "r²SCAN+rVV10": 0.78, "HSE06-D3(BJ)": 0.48, "rev-vdW-DF2": 0.72, "RPBE": 1.15, "ωB97M-V": 0.74}, {"member": "hydroxylated monoclinic HfO₂(-111), with 2.3 terminal OH and 2.3 bridging OH per nm²", "r²SCAN+rVV10": -3.05, "HSE06-D3(BJ)": -3.1, "rev-vdW-DF2": -2.55, "RPBE": -1.06, "ωB97M-V": -3.11}, {"member": "hydroxylated α-Al₂O₃(0001), with 15.3 bridging OH per nm²", "r²SCAN+rVV10": -1.65, "HSE06-D3(BJ)": -1.76, "rev-vdW-DF2": -1.41, "RPBE": -0.16, "ωB97M-V": -1.7}, {"member": "α-cristobalite SiO₂(101) with 4.9 single silanols per nm²", "r²SCAN+rVV10": -1.2, "HSE06-D3(BJ)": -1.2, "rev-vdW-DF2": -1.0, "RPBE": -0.19, "ωB97M-V": -1.18}, {"member": "β-Si₃N₄(0001) with 6.0 NH₂ and 6.0 NH per nm²", "note": "Its own record lists a doubt. In RPBE another of its products lies lower. Its largest rise ends at a product far above its lowest.", "r²SCAN+rVV10": -0.45, "HSE06-D3(BJ)": -0.52, "rev-vdW-DF2": -0.16, "RPBE": 1.11, "ωB97M-V": -0.53}], "agreement": {"margin": 0.03, "all methods but RPBE": {"on_each_member's_sign": {"agree": 5, "disagree": 0}, "on_each_pair's_order": {"agree": 10, "disagree": 0}}, "all methods": {"on_each_member's_sign": {"agree": 4, "disagree": 1}, "on_each_pair's_order": {"agree": 9, "disagree": 0, "too_close_to_tell": 1}}, "HSE06-D3(BJ) against r²SCAN+rVV10": {"on_each_member's_sign": {"agree": 5, "disagree": 0}, "on_each_pair's_order": {"agree": 10, "disagree": 0}, "mean_difference": -0.106, "mean_absolute_difference_as_percent_of_the_mean_size": 7.4, "mean_absolute_difference_in_changes_between_members_as_percent_of_their_mean_size": 7.4}, "rev-vdW-DF2 against r²SCAN+rVV10": {"on_each_member's_sign": {"agree": 5, "disagree": 0}, "on_each_pair's_order": {"agree": 10, "disagree": 0}, "mean_difference": 0.234, "mean_absolute_difference_as_percent_of_the_mean_size": 18.1, "mean_absolute_difference_in_changes_between_members_as_percent_of_their_mean_size": 13.7}, "ωB97M-V against r²SCAN+rVV10": {"on_each_member's_sign": {"agree": 5, "disagree": 0}, "on_each_pair's_order": {"agree": 10, "disagree": 0}, "mean_difference": -0.042, "mean_absolute_difference_as_percent_of_the_mean_size": 3.5, "mean_absolute_difference_in_changes_between_members_as_percent_of_their_mean_size": 2.5}, "RPBE against r²SCAN+rVV10": {"on_each_member's_sign": {"agree": 4, "disagree": 1}, "on_each_pair's_order": {"agree": 9, "disagree": 0, "too_close_to_tell": 1}, "mean_difference": 1.28, "mean_absolute_difference_as_percent_of_the_mean_size": 90.0, "mean_absolute_difference_in_changes_between_members_as_percent_of_their_mean_size": 42.8}}}]}